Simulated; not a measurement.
{"formula": "RhCu2", "space_group": "P-3m1", "property": "magnetic moments under pressure", "method": {"name": "r²SCAN, from cells of slightly less and more volume with the shape and atoms relaxed, at 0 K", "program": "dft", "known_error": "In our tests of r²SCAN on three strongly magnetic metals, the net moment's fall with pressure was within 12% of the measured one in two of them, but three times too small in YFe₂, and in 29 crystals whose d ln m/d ln V was 1 or more, another meta-GGA found no magnetic order in half, and typically differed by a factor of two in the rest."}, "caution": "The crystal's structure or ground state is in some doubt; see the notes after the results.", "structure": {"cell": {"a": 2.617, "c": 6.279}, "sites": [["Rh", "1a", 0, 0, 0], ["Cu", "2d", "1/3", "2/3", 0.3408]], "relaxed_in": "r²SCAN", "starting_structure": "a calculated one from the Alexandria database"}, "values": {"log_moment_slope_with_log_volume": 1.48, "hydrostatic_bulk_modulus_GPa": 196}, "ground_state": {"method": "r²SCAN", "program": "dft", "energy_above_hull_meV_per_atom": 34, "magnetic_order": "antiferromagnetic", "kind_of_order_is_decided_in_this_method": false}, "notes_on_the_results": {"notes": ["With 2% less and more volume (steps of 0.02 in ln V), and the shape and atoms relaxed, in the same magnetic order, the pressure changes by +4.13 and −3.73 GPa, which is a bulk modulus of 196 GPa. Each 1% of volume changes a by 0.32% and c by 0.37%.", "The integral of the spin density's size, which is 0.15 μB per atom, changes by −2.94% when squeezed and by +2.98% when stretched, so d ln m/d ln V is 1.48.", "The remaining notes are on the crystal's structure and ground state.", "The magnetic order is undecided, since the lowest states are too close to rank with confidence. DFT often gives a metal weak moments that the real one lacks, so this one's may not be real."]}, "run_times": {"this_property": ["r²SCAN relaxation in a fixed cell, 5 runs (6 atoms, 1,444 k-points, spin-polarised): from 10 s (1 step) to 20 s (3 steps) on 16 vCPUs, summing to 70 s."]}}